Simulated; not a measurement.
{"formula": "Sc2FeSnSi", "space_group": "C2/m", "property": "band gap", "method": {"name": "HSE06, without phonons or spin–orbit coupling", "program": "dft", "known_error": "In our tests HSE06 closed several narrow gaps, of up to 0.3 eV, and an optical one of 0.75 eV. A zero can also be false where the real crystal has a lower symmetry."}, "notes": ["The remaining notes are on the crystal's structure and ground state.", "r²SCAN puts the magnetic metals Cr, Fe and Co too low in energy beside many of their compounds, so one that has been made can seem unstable, most of all where that element is among its competing phases.", "r²SCAN can give a metal moments that are too large, or that the real one lacks, and can choose the wrong order."], "caution": "The crystal's structure or ground state is in some doubt; see the notes after the results.", "structure": {"cell": {"a": 10.297, "b": 4.08, "c": 10.082, "beta": 118.45}, "sites": [["Sc", "4i", 0.0022, 0, 0.3457], ["Sc", "4i", 0.1873, 0, 0.1283], ["Fe", "4i", 0.2667, 0, 0.6187], ["Sn", "4i", 0.473, 0, 0.1274], ["Si", "4i", 0.3564, 0, 0.4369]], "relaxed_in": "r²SCAN", "starting_structure": "a calculated one from the Open Quantum Materials Database"}, "values": {"band_gap_eV": 0.0}, "ground_state": {"method": "r²SCAN", "program": "dft", "energy_above_hull_meV_per_atom": 54, "band_gap_eV": 0.0, "band_gap_with_spin_orbit_eV": 0.0, "magnetic_order": "antiferromagnetic"}, "notes_on_the_results": {"notes": ["The remaining notes are on the crystal's structure and ground state.", "In its magnetic order, a distortion strains the crystal by up to 0.4% and shifts atoms by up to 0.03 Å, which is averaged out in the structure that is given."]}, "run_times": {"this_property": ["HSE06 single point with band energies (20 atoms, 56 k-points, bands at 14 k-points, spin-polarised): 2.1 min on 32 vCPUs (AMD EPYC).", "HSE06 single point (20 atoms, 56 k-points, spin-polarised): 81 s on 32 vCPUs (AMD EPYC).", "Together these used 1.8 vCPU-hours."]}}